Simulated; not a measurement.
{"formula": "HgCdTe2", "space_group": "P3m1", "property": "point defect", "of": {"defect": "Li on Cd's site"}, "method": {"name": "HSE06 supercell at one k-point, with the atoms held where r²SCAN+rVV10 left them after a search in PBEsol, and corrected for its size", "program": "VASP 6.6.1, with our DFT code for the band gap and the permittivities, and pydefect 0.10.1 for the correction", "known_error": "Only two deep acceptors' levels were checked, which were 0.06 and 0.13 eV deeper than measured."}, "notes": ["Only the nearest neighbours are listed, so longer bonds may be left out.", "A shallow level's depth isn't the hybrid's own, since the model takes its mass and permittivity from the study in r²SCAN.", "The remaining notes are on the crystal's structure and ground state.", "With spin–orbit coupling a gap in r²SCAN+rVV10 is usually too narrow, so it needn't be nearer the real one than the gap without."], "caution": "Some of these results are doubtful; see the notes after them.", "values": {"host_band_gap_eV": 0.61, "stable_charges": [0, -1], "transition_levels": [{"charges": "0/-1", "above_valence_band_eV": 0.04, "below_conduction_band_eV": 0.57, "kind": "shallow acceptor"}]}, "structure": {"cell": {"a": 4.606, "c": 7.556}, "sites": [["Hg", "1a", 0, 0, 0], ["Cd", "1b", "1/3", "2/3", 0.4985], ["Te", "1a", 0, 0, 0.3747], ["Te", "1b", "1/3", "2/3", 0.8731]], "relaxed_in": "r²SCAN+rVV10", "starting_structure": "a calculated one from the Open Quantum Materials Database"}, "ground_state": {"method": "r²SCAN+rVV10", "program": "our DFT code", "energy_above_hull_meV_per_atom": 9, "magnetic_order": "none"}, "notes_on_the_results": {"notes": ["Charges from +1 to −1 were calculated, in a supercell of 48 atoms whose images lie 11.9 Å apart. There, at one mean-value k-point, away from Γ, VASP relaxed ten defect structures with PBEsol, and then, with r²SCAN+rVV10, the best at each charge that the defect held. A relaxation stops, often at its first step in the second functional, once it is predicted to gain under 4 meV more in the first or 8 meV in the second, and that gain is counted. One that runs out of steps may have up to 50 meV left. The size correction (after Kumagai and Oba) uses a static permittivity of 14.0 to 14.4 by axis, from our DFT code's perturbation theory with r²SCAN. That functional gives this crystal a direct gap of only 0.24 eV, so the permittivity is a rough one, from a coarse k-mesh that avoids the points of high symmetry.", "VASP then ran HSE06 on two of the defect's structures and on the perfect cell, with the atoms held. Those are the states that were stable in r²SCAN or might become so, and the hybrid hasn't tested any other charge. The valence-band top is the perfect cell's highest level, moved by r²SCAN's step from its k-point to the true top, and the gap of 0.6 eV is HSE06's by our DFT code. Spin–orbit coupling is left out, and may narrow that gap by up to a few tenths of an eV.", "As the Fermi level rises through the gap, the defect's charge goes from 0 to −1. (0/−1) is shallow: no deeper state of its hole was found, and a hydrogen-like model with a calculated band mass of 0.63 free-electron masses binds it by roughly 0.042 eV. No positive state was found to be stable in the gap.", "Counting from the valence-band top, the study from r²SCAN+rVV10's energies, in the same gap, has (0/−1) shallow, about 0.042 eV from the valence-band top by a hydrogen-like model.", "At a charge of −1, it has 4 Te at 2.72 to 2.76 Å, where Cd had 4 Te at 2.82 Å.", "In HSE06 some of the charge is in a band at a charge of 0, so that state is left out.", "These further numbers aren't settled. A state at a charge of 0 isn't counted, since some of the charge is in a band. If it is counted, then by HSE06's own states, at 0 and −1, (0/−1) lies 0.01 eV inside the valence band. The energy of so spread a hole depends on the cell. At its one k-point, the perfect crystal's highest filled level lies 0.23 eV below the valence-band top, and the hole gains up to 0.08 eV by exchange with itself.", "Another form of this crystal is 5 meV per atom lower, so this one may be unstable to a distortion that this supercell can't hold.", "The remaining notes are on the crystal's structure and ground state.", "In r²SCAN+rVV10, a gap as narrow as this crystal's is often half the real one, or less."]}, "run_times": {"this_property": ["Our DFT code, r²SCAN single point, 2 runs (4 atoms): 4 s (75 k-points) and 8 s (320 k-points) on 4 vCPUs (AMD EPYC).", "Our DFT code, r²SCAN single point with band energies, 4 runs (4 atoms, 196 k-points): from 7 s (bands at 7 k-points) to 11 s (bands at 117 k-points) on 4 vCPUs (AMD EPYC), summing to 35 s.", "Our DFT code, HSE06 single point (4 atoms, 144 k-points): 26 s on 16 vCPUs (AMD EPYC).", "Our DFT code, HSE06 single point with band energies (4 atoms, 144 k-points, bands at 4 k-points): 45 s on 16 vCPUs (AMD EPYC).", "Our DFT code, r²SCAN DFPT permittivity and Born charges with their ground state (4 atoms, 75 k-points): 2.5 min on 4 vCPUs (AMD EPYC).", "Our DFT code, r²SCAN DFPT Γ-point phonons with their ground state (4 atoms, 75 k-points): 6.7 min on 4 vCPUs (AMD EPYC).", "pydefect, finite-size charge corrections, 10 runs: 2 to 4 s each on 4 vCPUs, summing to 25 s.", "Its runs, timed or not, include those on the perfect crystal, and the semilocal search for the defect's structures."]}}